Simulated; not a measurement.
{"formula": "SiTe2", "space_group": "I-42d", "property": "Pockels effect", "method": {"name": "r²SCAN perturbation theory for χ⁽²⁾, the Raman tensors and the Born charges, and r²SCAN+rVV10 finite displacements for the vibrations at Γ, in a clamped cell at 0 K and at low optical frequency", "program": "The DFT code, with our own scripts for combining those by Veithen, Gonze and Ghosez's formula", "known_error": "In our tests on three crystals whose gaps in r²SCAN are under 1.5 eV, CdSe's r was 0.9 times the measured one, GaAs's 1.4 times, and CuCl's had the wrong sign."}, "notes": ["r is in Voigt's notation, with x, y and z along a, b and c. Symmetry gives the entries that aren't listed, and all change sign in the inverted crystal.", "Each largest value is over all polarisations of the light and directions of the field. The field's sense, which isn't given, is the one that makes r positive, and its parts' signs follow that.", "A field E changes the refractive index n by −n³rE/2.", "The values leave out spin–orbit coupling.", "The remaining notes are on the crystal's structure and ground state.", "Without spin–orbit coupling, a narrow gap in r²SCAN+rVV10 of a compound of Sb, Te, Hg or Tl can be too wide as well as too narrow.", "With spin–orbit coupling a gap in r²SCAN+rVV10 is usually too narrow, so it needn't be nearer the real one than the gap without."], "values": {"largest_r_pm_per_V": 6.42, "largest_n3r_pm_per_V": 149, "largest_n3r_over_the_permittivity_along_the_field_pm_per_V": 14.9, "of_the_largest_r": {"light_polarised": "at θ = 51° from z and φ = 45° from x", "field": "at θ = 63° from z and φ = 45° from x", "electrons_part_pm_per_V": 4.87, "ions_part_pm_per_V": 1.55, "clamped_permittivity_along_the_field": 10.0, "vibrations_that_give_most": [{"frequency_cm-1": 50, "part_pm_per_V": 1.21, "kinetic_energy": "98% on Te"}, {"frequency_cm-1": 91, "part_pm_per_V": 0.29, "kinetic_energy": "90% on Te and 10% on Si"}]}, "r_pm_per_V": {"r41": -5.85, "r63": -4.8}, "electrons_parts_pm_per_V": {"r41": -4.27, "r63": -4.2}, "ions_parts_pm_per_V": {"r41": -1.58, "r63": -0.6}, "refractive_indices_for_light_polarised": {"across c": 2.861, "along c": 2.837}}, "structure": {"cell": {"a": 6.337, "c": 9.912}, "sites": [["Si", "4a", 0, 0, 0], ["Te", "8d", 0.2403, 0.25, 0.125]], "relaxed_in": "r²SCAN+rVV10", "starting_structure": "a calculated one from the Open Quantum Materials Database"}, "ground_state": {"method": "r²SCAN+rVV10", "program": "dft", "energy_above_hull_meV_per_atom": 3, "magnetic_order": "none"}, "notes_on_the_results": {"notes": ["The electrons' response keeps r²SCAN's own gap, which is about 1.2 eV on its k-mesh, though a mesh can miss the band edges. The cell is clamped, as above its acoustic resonances, so the part that a piezoelectric strain adds is left out.", "The product n³r is largest for about the same light and field as r.", "The ratio of n³r to the clamped permittivity along the field is largest for about the same light and field as r."]}, "run_times": {"this_property": ["r²SCAN DFPT Raman tensors and χ⁽²⁾ with their ground state (6 atoms, 4×4×4 k-mesh, 6×6×6 k-mesh for the density and further k-points of its own for the field's response): 48 s on 16 vCPUs (AMD EPYC).", "r²SCAN+rVV10 finite-difference Γ-point phonons with their ground state (6 atoms, 75 k-points): 21 s on 16 vCPUs (AMD EPYC).", "r²SCAN DFPT permittivity and Born charges with their ground state (6 atoms, 75 k-points, further k-points of its own for the field's response): 46 s on 4 vCPUs (AMD EPYC).", "Together these used 21 vCPU-minutes."]}}